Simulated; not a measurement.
{"formula": "Cu2ZnSiS4", "space_group": "Pmn2_1", "property": "relaxed structure and ground state", "method": {"name": "BEEF-vdW", "program": "VASP 6.6.1", "in_general": "The crystal is relaxed with density functional theory in VASP, a plane-wave PAW code, using BEEF-vdW, a nonlocal van der Waals functional that was trained on molecules, solids and surfaces, with spin. DFT starts from a learned potential's guess (PET-MAD or PET-OMat) where that lies near the starting structure, and from the starting structure too where the guess goes far. A few collinear magnetic orders are tried wherever a moment survives, and the relaxation keeps the starting symmetry unless such an order lowers it. All this is at 0 K, for perfectly ordered crystals, without zero-point energy, spin–orbit coupling or a Hubbard U. VASP gives the energies, forces and stresses, and our own optimiser moves the atoms and the cell, with the stress corrected for the finite cutoff."}, "structure": {"cell": {"a": 7.416, "b": 6.52, "c": 6.208}, "sites": [["Cu", "4b", 0.2488, 0.173, 0], ["Zn", "2a", 0, 0.3496, 0.4907], ["Si", "2a", 0, 0.6702, 0.9893], ["S", "2a", 0, 0.3592, 0.874], ["S", "2a", 0, 0.679, 0.337], ["S", "4b", 0.2355, 0.8326, 0.8731]], "relaxed_in": "BEEF-vdW", "starting_structure": "a measured one from the Crystallography Open Database", "before_relaxation": {"space_group": "Pmn2_1", "cell": {"a": 7.437, "b": 6.4, "c": 6.139}, "sites": [["Cu", "4b", 0.2474, 0.1743, 0], ["Zn", "2a", 0, 0.3475, 0.496], ["Si", "2a", 0, 0.6743, 0.9921], ["S", "2a", 0, 0.3611, 0.874], ["S", "2a", 0, 0.6784, 0.3411], ["S", "4b", 0.2373, 0.8276, 0.8783]]}}, "values": {"volume_Å3_per_atom": 18.76, "density_g_per_cm3": 3.86, "formation_energy_eV_per_atom": -0.562, "band_gap_eV": 1.31, "least_direct_gap_eV": 1.31, "magnetic_order": "none"}, "measured": ["Measured at an unlisted temperature: a = 7.437 Å, b = 6.400 Å and c = 6.139 Å (Rosmus and Aitken, Acta Crystallographica E, 2011; COD 2229829). The relaxed volume is 2.7% larger. In the measured cell, the relaxed fractional coordinates put every atom within 0.04 Å of its measured place."], "notes_on_the_results": {"notes": ["Relaxed Cu₂ZnSiS₄: space group Pmn2_1, 16 atoms in the primitive cell, 18.76 Å³ per atom, 3.86 g/cm³", "Neighbours: Cu has 4 S at 2.32 to 2.36 Å [CuS₄ tetrahedron, angles 106 to 114°]. Zn has 4 S (1 at 2.35, 1 at 2.38 and 2 at 2.41 Å) [ZnS₄ tetrahedron]. Si has 4 S (1 at 2.15, 1 at 2.16 and 2 at 2.17 Å) [SiS₄ tetrahedron]. S1 has 1 Si at 2.15 Å, 2 Cu at 2.34 Å and 1 Zn at 2.38 Å. S2 has 1 Si at 2.16 Å, 2 Cu at 2.33 Å and 1 Zn at 2.35 Å. S3 has 1 Si at 2.17 Å, 2 Cu at 2.32 and 2.36 Å and 1 Zn at 2.41 Å. The shortest Cu–Zn distance is 3.63 Å, Cu–Cu 3.69 Å, Cu–Si 3.71 Å and Zn–Si 3.71 Å.", "Formation energy: −0.562 eV per atom, from fcc Cu (space group Fm-3m), hcp Zn (space group P6_3/mmc), Si (space group Fd-3m) and orthorhombic S₈ (space group Fddd).", "Magnetism: no moments survive from a start with parallel spins.", "Band gap (BEEF-vdW): 1.31 eV, direct, at Γ."]}, "run_times": {"this_calculation": ["VASP, BEEF-vdW single point, 2 runs (16 atoms): 35 s (3×3×3 k-mesh, spin-polarised, light settings) and 74 s (72 k-points) on 32 vCPUs (AMD EPYC).", "The learned potential PET-OMat, finite-difference Hessian to precondition DFT's relaxation (16 atoms): 16 s on 4 vCPUs (AMD EPYC).", "VASP, BEEF-vdW relaxation (16 atoms, 3×3×3 k-mesh, 4 steps): 4.4 min on 32 vCPUs (AMD EPYC).", "VASP, BEEF-vdW single point with band energies (16 atoms, 36 k-points, bands at 76 k-points): 2.3 min on 32 vCPUs (AMD EPYC).", "Together these used 4.6 vCPU-hours."]}}